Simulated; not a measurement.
{"formula": "EuRh(PO4)2", "space_group": "C2/m", "property": "magnetic ground state among collinear orders", "method": {"name": "r²SCAN", "program": "dft", "known_error": "On compounds whose moments are Eu's in our tests, it told rightly whether a magnet has a net moment or is an antiferromagnet in 40 of 65, gave a net moment to 25 of the 51 antiferromagnets, and gave moments to all 6 that have no magnetic order. Its competing phases and elements may have used any of our builds. Put on one zero, their energies agreed within 0.13 meV per atom in nine of ten, but about one magnetic run in fifty ended in another state."}, "notes": ["The moments are spins alone, and a site's is that within a sphere whose radius is about 0.4 of its atom's shortest bond.", "A label such as O1 counts that element's sites, in the structure's order.", "r²SCAN can make the volume of a compound of divalent Eu 5% too small. It also binds trivalent Eu too weakly, by about 0.6 eV for each Eu atom beyond its usual error, in our test against measurement.", "r²SCAN can choose the wrong magnetic order in a metal."], "caution": "Some of these results are doubtful; see the notes after them.", "structure": {"cell": {"a": 7.896, "b": 5.232, "c": 7.1, "beta": 93.29}, "sites": [["Eu", "2a", 0, 0, 0], ["Rh", "2c", 0, 0, 0.5], ["P", "4i", 0.3676, 0, 0.7179], ["O", "4i", 0.2486, 0, 0.5426], ["O", "4i", 0.2938, 0, 0.9113], ["O", "8j", 0.0181, 0.2562, 0.2872]], "relaxed_in": "r²SCAN", "starting_structure": "a calculated one, made by putting other elements into a structure from the Materials Project or the Crystallography Open Database and relaxing it with the learned potential PET-OMat"}, "values": {"magnetic_order": "ferrimagnetic", "kind_of_order_is_decided_in_this_method": false, "net_moment_μB_per_formula_unit": 0.31, "magnetisation_T": 0.025, "site_moments_μB": {"Eu": [6.24, -6.24], "Rh": 0.14, "O1": 0.04}, "spin_polarisation_at_fermi_level_percent": -26, "list_of_orders": [{"order": "the ground state's order (spins opposed in none of the Eu–Eu pairs at 4.74 Å and all at 7.10 Å)", "energy_meV_per_magnetic_atom": -3.6}, {"order": "spins opposed in all of the Eu–Eu pairs at 4.74 Å and all at 7.10 Å", "energy_meV_per_magnetic_atom": -1.7}, {"order": "spins opposed in half of the Eu–Eu pairs at 4.74 Å and all at 7.10 Å", "energy_meV_per_magnetic_atom": -0.7}, {"order": "parallel spins", "energy_meV_per_magnetic_atom": 0}]}, "ground_state": {"method": "r²SCAN", "program": "dft", "energy_above_hull_meV_per_atom": 13}, "notes_on_the_results": {"notes": ["By their coarse meshes of k-points, the list's energies can be several meV off.", "The polarisation is averaged over about 0.1 eV, and is negative since it favours the minority spin.", "Another structure of this formula, one built by analogy with a form of SrTiP₂O₈, in space group C2/c, lies 9 meV per atom below the crystal.", "Its Eu has a moment of about 6 μB, which marks it as trivalent, or nearly so. The real trivalent ion has no moment in its ground state, since its orbital moment, which is left out here, cancels its spin. r²SCAN also puts its one empty majority-spin 4f level at or just above the Fermi level, which closes any real gap or makes it far too narrow.", "The magnetic order is undecided, since the lowest states are too close to rank with confidence. One of them has a net moment of 6.6 μB per formula unit, and the values are for another. Spins are parallel out to 5.23 Å, and opposed in all of the Eu–Eu pairs at 7.10 Å and in none at 7.90 Å.", "This is the lowest state found from six collinear starts. The list's distances and energies, per Eu, are from rougher runs with fewer k-points, on the structure relaxed from parallel spins. With the full k-points, and relaxed only where that promised a gain, this state lies 3.5 meV per Eu below parallel spins. Relaxing this order promised next to no gain, so its structure is the one to which the parallel start relaxed. The list leaves out further states, from +3.9 up.", "The ground state's Fermi level lies about 0.3 eV below a gap of about 1.7 eV, with 2 holes between them for every 24 atoms. The majority spin has a gap of 0.08 eV, with the Fermi level within 0.05 eV of its upper edge. r²SCAN puts europium's filled 4f states too high, which often closes a gap, and then makes its magnetic order and spin polarisation unreliable. In that functional the crystal's electrons nearly fill whole bands, so the real one may well be a semiconductor."]}}